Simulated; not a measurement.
{"formula": "NaTbSi2O6", "space_group": "P-1", "property": "orbital make-up of the electronic states", "method": {"name": "r²SCAN, with Löwdin's projections of the states", "program": "our DFT code", "known_error": "In our tests on 61 crystals, our DFT code and VASP agreed within 0.05 eV on a centre and 1 point on a share nine times in ten, but another choice of orbitals often changes a share by 10 to 60% of itself, and typically moves a centre by 0.1 eV, or by 0.3 for an early metal's d and 0.7 for a metal's p."}, "notes": ["Our DFT code projects the states on free atoms' orbitals, made orthogonal by Löwdin's method, and our own script averages over energy, so counts and shares are approximate.", "A shell's centre is the mean energy of the middle 80% of its filled states, over all its element's atoms, and its marks are the means around their 10% and 90% points. Its count includes its share of the bonds, so a formally empty shell has one too.", "What a shell has below the lowest energy that is counted, as in the 2s bands of N, O and F, is left out, so its count can be short.", "Energies are from the valence-band top, and states are counted down to −12 eV. A shell may have gaps between its marks, so its centre is a mean and needn't be a level. Weight in a distant band can pull a mark far out, and the centre too.", "The shares of the highest filled and the lowest empty state are means over any states that are degenerate with them. Those within 0.3 eV can differ, since a flatter band nearby can outweigh that state.", "The d shell of Tb is wide enough to take in part of the neighbours' states, so its weight in the filled states can be too high.", "The remaining notes are on the crystal's structure and ground state.", "Tb is calculated as trivalent, with its 4f electrons held in the core, so their moment and levels are left out. Its PAW file is pslibrary's, regenerated with an added f projector that was set by agreement with VASP.", "Tb's filled 4f level can really lie above the anions' bands, and narrow the gap greatly.", "The gap in r²SCAN is usually too narrow, unless a real 4f level lies inside it."], "caution": "Some of these results are doubtful; see the notes after them.", "structure": {"cell": {"a": 5.488, "b": 9.358, "c": 9.696, "alpha": 117.31, "beta": 97.05, "gamma": 100.05}, "sites": [["Na", "1a", 0, 0, 0], ["Na", "2i", 0.1677, 0.6036, 0.9372], ["Tb", "1g", 0, 0.5, 0.5], ["Tb", "2i", 0.3204, 0.7773, 0.3652], ["Si", "2i", 0.1062, 0.1177, 0.3657], ["Si", "2i", 0.227, 0.24, 0.8755], ["Si", "2i", 0.3946, 0.3614, 0.2507], ["O", "2i", 0.0188, 0.3233, 0.8347], ["O", "2i", 0.0329, 0.7565, 0.5158], ["O", "2i", 0.1053, 0.0365, 0.7883], ["O", "2i", 0.2456, 0.2887, 0.0643], ["O", "2i", 0.2609, 0.2115, 0.2829], ["O", "2i", 0.2988, 0.0504, 0.4465], ["O", "2i", 0.3063, 0.6134, 0.7272], ["O", "2i", 0.3037, 0.5258, 0.3601], ["O", "2i", 0.4978, 0.284, 0.8412]], "relaxed_in": "r²SCAN", "starting_structure": "a calculated one from the Materials Project"}, "values": {"filled_shells": {"Tb 5d": {"electrons_per_atom": 1.1, "centre_eV": -2.73, "lower_mark_eV": -4.7, "upper_mark_eV": -1.0}, "Si 3p": {"electrons_per_atom": 0.9, "centre_eV": -4.15, "lower_mark_eV": -7.1, "upper_mark_eV": -1.8}, "O 2p": {"electrons_per_atom": 5.1, "centre_eV": -2.38, "lower_mark_eV": -5.6, "upper_mark_eV": -0.6}}, "shares_within_0.3_eV_of_the_valence_band_top_percent": {"O 2p": 97, "Tb 5d": 1, "Si 3p": 1, "the rest": 2}, "shares_within_0.3_eV_of_the_conduction_band_bottom_percent": {"Tb 5d": 4, "O 2p": 3, "Si 3p": 1, "the rest": 92}, "shares_of_the_highest_filled_state_percent": {"O 2p": 98, "Tb 5d": 1, "the rest": 1}, "shares_of_the_lowest_empty_state_percent": {"Tb 5d": 4, "O 2p": 1, "Si 3p": 1, "the rest": 95}}, "ground_state": {"method": "r²SCAN", "program": "our DFT code", "energy_above_hull_meV_per_atom": 1, "magnetic_order_without_4f_moments": "none"}, "notes_on_the_results": {"notes": ["The rest of the states lies in shells that aren't named, such as most elements' outer s, or in no orbital, as between the atoms. At the conduction-band bottom it is so large that the named shells are a poor description. Most metals' empty p shells aren't projected on, so their neighbours' counts and shares take in part of that weight."]}, "run_times": {"this_property": ["Our DFT code, r²SCAN single point with density of states (30 atoms, 45 k-points, 539-point k-mesh for the density of states): 91 s on 16 vCPUs (AMD EPYC)."]}}